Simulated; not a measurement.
{"property": "core-level binding energies and their shifts (XPS)", "surface": "bare CoSi₂(111), ending in a Si–Co–Si trilayer", "species": "HBr (hydrogen bromide), after a reaction on the surface. It is split into Br (bonded to the surface's Co and Si) and H (bonded to the surface's Co). Within the adsorbate 1 Br–H bond opened.", "structure_from": "r²SCAN+rVV10 in our DFT code relaxed it, after a search with a learned potential. That search was for the whole adsorbate and met this product on the way, so other products may lie lower, and the barrier to it wasn't calculated. In that functional it lies at -2.00 eV from the clean slab and the free adsorbate.", "series": ["Core levels of the products of the adsorption of the hydrides of Ge, As, Se and Br on bare CoSi₂(111), ending in a Si–Co–Si trilayer, changing the element", "Core levels of the products of the adsorption of the hydrogen halides on bare CoSi₂(111), ending in a Si–Co–Si trilayer, changing the halogen", "Core levels of the products of the adsorption of HBr on bare silicides and aluminides, changing the compound"], "slab": "The slab was cut from the bulk crystal, with 3 Si–Co–Si trilayers. The lowest is held at the bulk's places. Here its cell has 54 Si, 27 Co, Br and H in all, on 1.10 nm², which makes 0.91 of the added species per nm².", "definition": "A binding energy is the energy that takes one electron out of that atom's core shell, with the other electrons relaxed and the nuclei held, as in the main line of an X-ray photoelectron spectrum (XPS). It counts from the Fermi level. For a shift from a gas, the clean face's work function is added. A shift is this line less the other, so that a positive one is a higher binding energy. Its initial-state part is the change in the depth of the shell's Kohn–Sham level without a hole, and its final-state part is the rest, which is negative where the hole is better screened. Satellites, multiplets and vibrations are left out.", "method": "Plane-wave PAW DFT in VASP 6.6.1, in r²SCAN, RPBE and PBEsol, all on that one structure, with a cutoff of 450 eV, real-space projectors, Gaussian smearing of 0.15 eV, a shifted 3×3 mesh, and the Coulomb kernel cut off across the vacuum. The PAW files are Si_GW, Co, Br_GW and H. Each energy is the difference of two self-consistent total energies, with and without the hole (ΔSCF). The hole is spherical and has no spin, and the rest of the core is frozen. The runs have no spin. The electron goes to the Fermi level. Our own classical correction, for a charge and its mirror image with the calculated dipole, takes out the repulsion of the hole's periodic images. Charges are Bader's, from critic2, and count the hole's own. They're only a rough guide to a shift, since a hole makes its atom's basin swell, and the border between two atoms of one element moves easily. So a species' gain of Bader electrons overstates what the hole draws from the slab, most of all where its atom is bonded to the surface. A bond here is a distance within about 0.4 Å of the sum of two covalent radii.", "scale": "The calculation gives only differences, so each functional is made to match one measured line of each element, which no shift depends on: Br 3d5/2 at 77.36 eV in HBr gas (as given by Beach, 1985); Co 2p3/2 at 778.06 eV from the Fermi level in CoTe₂ (as given by Shelke et al., 2025); Si 2p3/2 at 107.1 eV in SiH4 gas (our estimate from the 107.3 eV that Ozaki et al., 2016 give for Si 2p, which we take for the doublet's centre).", "known_errors": "Our lab check was on faces of metals, clean and with atoms or small molecules. r²SCAN missed 19 measured shifts of the substrate's own top atoms by 0.07 eV on average, or 20% of their mean size (RPBE by 0.06 eV and PBEsol by 0.06 eV), and by 0.1 at most, and had the right sign in 15 of the 15 of 0.2 eV or more. It missed 34 binding energies by 0.20 eV on average, or 0.05% (RPBE by 0.26 eV and PBEsol by 0.27 eV), and by 0.7 at most. In a change of those from one species or surface to another it missed by 0.29 eV, or 23% of the changes' mean size. That met our own marks. It had no case like this one, with such a species on this sort of substrate, so these values' errors may be larger. The scale of Co is set in a metallic crystal, and carries over to other materials less well. On such scales r²SCAN's binding energies of gases were off from measurements by -0.1 to +0.1 eV for Sn, -1.2 to -0.3 eV for Ti, -1.1 to -0.3 eV for Cr, +0.3 to +0.4 eV for Fe and +0.2 to +0.9 eV for Co (at most 0.3%), and no other element was tested. A distance between such a line and another element's has that error too, and shifts between like compounds should be surer. On the molecules by which we chose the PAW files, r²SCAN's shifts differed on average from those of all-electron PySCF, whose whole core relaxes, by 0.08 eV for Br (3%; 4 molecules; 0.01 eV in the final-state part alone), 0.04 eV for Co (5%; 2 molecules; 0.17 eV in the final-state part alone) and 0.18 eV for Si (7%; 6 molecules; 0.11 eV in the final-state part alone). In tests on Al, Cu or Ru, a line moved by 0.02 eV on average and 0.07 at most with the holes twice as far apart, at the same coverage (6 holes, in PBEsol); by 0.01 eV on average and 0.02 at most with a finer k-mesh (6 holes, in PBEsol); by 0.04 eV on average and 0.14 at most with a cutoff of 600 eV and exact projectors (6 holes, in r²SCAN). At the top of a tall species the holes' distance moved one by 0.11 eV. No thicker slab of a metal was tested. No shift of a surface species from a free molecule was checked against measurements, and such a one also has the error of the face's vacuum level. The lines are for this coverage, and include the field of the species in the other cells. In three PBEsol tests outside metals, a quarter of the coverage moved a line by 0.14 to 0.37 eV, or 14 to 27% of the species' change to the vacuum level. A line also depends on its structure: bonds 0.02 Å shorter moved one molecule's Hf 4f by 0.22 eV.", "substrate": {"about": "Its own lines are of a hole in a supercell of 81 atoms of the bulk crystal, at the slab's calculated lattice. The scales' crystals have lattices of their own, so even a pure metal's line can differ a little from the one that sets its scale.", "binding_energy_eV": {"Co 2p3/2": {"r²SCAN": 778.54, "RPBE": 778.61, "PBEsol": 778.59}, "Si 2p3/2": {"r²SCAN": 99.39, "RPBE": 99.5, "PBEsol": 99.58}}, "clean_face's_work_function_eV": {"r²SCAN": 5.29, "RPBE": 5.06, "PBEsol": 5.2}, "work_function_with_the_species_in_r²SCAN_eV": 5.11}, "lines": [{"line": "Br 3d5/2", "atom": "Br1", "which_is": "Br, bonded to Si and Co of the surface", "atoms_like_it_with_itself": 1, "bond_lengths_ang": {"surface Si": [2.35], "surface Co": [2.52]}, "height_over_the_clean_face's_outermost_heavy_atom_ang": 1.9, "binding_energy_eV": {"r²SCAN": 68.96, "RPBE": 69.04, "PBEsol": 69.05}, "shifts": [{"from": "free HBr's Br bonded to H", "eV": {"r²SCAN": -3.11, "RPBE": -3.26, "PBEsol": -3.11}, "initial-state_part_in_r²SCAN_eV": 0.81, "final-state_part_in_r²SCAN_eV": -3.92}], "in_r²SCAN": {"bader_charge_without_and_with_the_hole_e": [-0.53, -0.02], "species'_gain_of_bader_electrons_with_the_hole": 0.49, "correction_for_the_hole's_images_already_included_eV": -0.02}}, {"line": "Co 2p3/2", "atom": "Co2", "which_is": "surface Co bonded to 7 Si, and to Br of the species", "atoms_like_it_with_itself": 1, "bond_lengths_ang": {"Si": "2.30 to 2.37", "species Br": [2.52]}, "height_over_the_clean_face's_outermost_heavy_atom_ang": -0.5, "binding_energy_eV": {"r²SCAN": 778.21, "RPBE": 778.27, "PBEsol": 778.28}, "shifts": [{"from": "the substrate's own line", "eV": {"r²SCAN": -0.33, "RPBE": -0.33, "PBEsol": -0.31}, "initial-state_part_in_r²SCAN_eV": -0.15, "final-state_part_in_r²SCAN_eV": -0.18}], "in_r²SCAN": {"bader_charge_without_and_with_the_hole_e": [-0.81, -0.56], "correction_for_the_hole's_images_already_included_eV": 0.0}}, {"line": "Si 2p3/2", "atom": "Si3", "which_is": "surface Si bonded to 3 Co and 3 Si, and to Br of the species", "atoms_like_it_with_itself": 1, "bond_lengths_ang": {"Co": [2.22, 2.22, 2.31], "Si": [2.58, 2.59, 2.59], "species Br": [2.35]}, "height_over_the_clean_face's_outermost_heavy_atom_ang": 0.0, "binding_energy_eV": {"r²SCAN": 99.44, "RPBE": 99.52, "PBEsol": 99.62}, "shifts": [{"from": "the substrate's own line", "eV": {"r²SCAN": 0.05, "RPBE": 0.02, "PBEsol": 0.05}, "initial-state_part_in_r²SCAN_eV": 0.18, "final-state_part_in_r²SCAN_eV": -0.13}], "in_r²SCAN": {"bader_charge_without_and_with_the_hole_e": [0.85, -0.13], "correction_for_the_hole's_images_already_included_eV": 0.0}}, {"line": "Co 2p3/2", "atom": "Co4", "which_is": "surface Co bonded to H and 7 Si", "atoms_like_it_with_itself": 1, "bond_lengths_ang": {"H": [1.58], "Si": "2.22 to 2.35"}, "height_over_the_clean_face's_outermost_heavy_atom_ang": -0.6, "binding_energy_eV": {"r²SCAN": 778.54, "RPBE": 778.59, "PBEsol": 778.58}, "shifts": [{"from": "the substrate's own line", "eV": {"r²SCAN": 0.0, "RPBE": -0.01, "PBEsol": -0.01}, "initial-state_part_in_r²SCAN_eV": 0.09, "final-state_part_in_r²SCAN_eV": -0.09}], "in_r²SCAN": {"bader_charge_without_and_with_the_hole_e": [-0.95, -0.7], "correction_for_the_hole's_images_already_included_eV": 0.0}}], "agreement_of_the_functionals": {"shifts_whose_sign_they_agree_on": 2, "shifts_whose_sign_they_disagree_on": 0, "other_shifts_within_0.1_eV_of_zero_in_one_or_more": 2, "their_mean_span": "0.06 eV, or 6% of the shifts' mean size"}, "clean_face's_top_atoms'_binding_energies_in_r²SCAN_eV": ["Si bonded to 3 Co and 3 Si, 0.0 Å deep: 98.54", "Co bonded to 7 Si, 0.7 Å deep: 778.24", "Si bonded to 4 Co and 3 Si, 1.4 Å deep: 99.23", "Si bonded to 4 Co, 2.9 Å deep: 99.33"], "structure": {"about": "In Å, with z along the outward normal. The atoms with lines are numbered, and the rest of the species and the slab's nearest atoms follow.", "cell_ang": [[11.259, 0.0, 0.0], [-5.629, 9.75, 0.0], [0.0, 0.0, 20.0]], "atoms": ["Br1 0.00 0.00 0.00", "Co2 0.02 -0.88 -2.36", "Si3 0.00 1.38 -1.90", "Co4 1.89 2.42 -2.43", "H 1.87 3.09 -1.00", "Co -1.84 2.42 -2.57", "Si 1.90 4.62 -1.83", "Si 3.81 1.31 -1.87", "Si 1.98 -2.00 -1.88", "Si -1.94 -1.99 -1.88", "Si 1.89 0.26 -3.27", "Si 0.02 -3.01 -3.29", "Si 3.77 3.49 -3.32", "Si 1.90 2.40 -4.78", "Si 0.04 3.54 -3.33", "Si -1.84 0.23 -3.29", "Si 0.03 -0.85 -4.73"]}, "run_times": ["the ground state of a slab in VASP, in PBEsol and then RPBE and then r²SCAN (83 atoms): 1,645 s on 16 vCPUs (AMD EPYC).", "a core hole of a slab in VASP, in PBEsol and then RPBE and then r²SCAN, 4 runs (83 atoms): 908 to 1,064 s each on 16 vCPUs (AMD EPYC)."]}